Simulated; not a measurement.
{"formula": "Zr2TiNiPd3As4", "space_group": "Pm", "property": "band gap", "method": {"name": "HSE06, without phonons or spin–orbit coupling", "program": "dft", "known_error": "In our tests HSE06 closed several narrow gaps, of up to 0.3 eV, and an optical one of 0.75 eV. A zero can also be false where the real crystal has a lower symmetry."}, "values": {"band_gap_eV": 0.0}, "structure": {"cell": {"a": 6.558, "b": 3.871, "c": 7.474, "beta": 90.55}, "sites": [["Zr", "1a", 0, 0, 0], ["Zr", "1b", 0.4424, 0.5, 0.5153], ["Ti", "1a", 0.5128, 0, 0.1356], ["Ni", "1a", 0.5979, 0, 0.77], ["Pd", "1a", 0.1085, 0, 0.3824], ["Pd", "1b", 0.3441, 0.5, 0.8863], ["Pd", "1b", 0.8111, 0.5, 0.2561], ["As", "1a", 0.2082, 0, 0.7001], ["As", "1a", 0.72, 0, 0.4588], ["As", "1b", 0.233, 0.5, 0.1977], ["As", "1b", 0.7271, 0.5, 0.9179]], "relaxed_in": "r²SCAN", "starting_structure": "a calculated one from the Open Quantum Materials Database"}, "ground_state": {"method": "r²SCAN", "program": "dft", "energy_above_hull_meV_per_atom": 35, "band_gap_eV": 0.0, "magnetic_order": "none"}, "notes_on_the_results": {"notes": ["The valence and conduction bands overlap, by at least 0.36 eV."]}, "run_times": {"this_property": ["HSE06 single point with band energies (11 atoms, 105 k-points, bands at 15 k-points): 75 s on 16 vCPUs (Intel Xeon)."]}}